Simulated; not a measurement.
{"formula": "Sr7ZrSi6O21", "space_group": "R-3", "property": "large polarons", "method": {"name": "r²SCAN, by Fröhlich's model and Feynman's solution of it, from the band masses, the Born charges and the vibrations at Γ", "program": "dft", "known_error": "In our tests on six simple semiconductors and halides, the electrons' coupling lay within 20% of the value that follows from measurements in five (listed by Devreese, arXiv:cond-mat/0004497) and was half of it in CuCl (whose measured phonon we took from memory), and holes, edges of d or f bands and compounds of Pb, Bi or Po weren't tested."}, "notes": ["The remaining notes are on the crystal's structure and ground state.", "The gap in r²SCAN is typically 20 to 30% too narrow, by our tests."], "caution": "Some of these results are doubtful; see the notes after them.", "values": {"electron_frohlich_coupling": null, "electron_polaron_binding_meV": null, "electron_polaron_mass_m_e": null, "hole_frohlich_coupling": null, "hole_polaron_binding_meV": null, "hole_polaron_mass_m_e": null, "mean_longitudinal_polar_phonon_meV": null}, "structure": {"cell": {"a": 13.467, "c": 9.712}, "sites": [["Sr", "3a", 0, 0, 0], ["Sr", "18f", 0.0284, 0.4522, 0.3222], ["Zr", "3b", 0, 0, 0.5], ["Si", "18f", 0.0553, 0.2198, 0.2612], ["O", "9e", 0.5, 0, 0], ["O", "18f", 0.0077, 0.8743, 0.6164], ["O", "18f", 0.0355, 0.7412, 0.7845], ["O", "18f", 0.073, 0.8909, 0.1394]], "relaxed_in": "r²SCAN", "starting_structure": "a calculated one from the Materials Project"}, "ground_state": {"method": "r²SCAN", "program": "dft", "energy_above_hull_meV_per_atom": 24, "magnetic_order": "none"}, "notes_on_the_results": {"notes": ["A vibration at Γ is imaginary, at 51i cm⁻¹, so the crystal would distort. That vibration's kinetic energy is 56% O and 37% Sr. The model can't be solved with that vibration. ε∞, which doesn't depend on the vibrations, is 2.88."]}, "run_times": {"this_property": ["r²SCAN DFPT Γ-point phonons, permittivity and Born charges with their ground state (35 atoms, 3×3×3 k-mesh, further k-points of its own for the field's response): 2.3 min on 16 vCPUs (Intel Xeon).", "r²SCAN single point with band energies, 2 runs (35 atoms, 3×3×3 k-mesh, bands at 77 k-points): 32 to 35 s each on 16 vCPUs (Intel Xeon).", "r²SCAN single point with band energies, 2 runs (35 atoms, 3×3×3 k-mesh, bands at 3 k-points): 27 to 35 s each on 4 vCPUs (Intel Xeon).", "Together these used 59 vCPU-minutes."]}}